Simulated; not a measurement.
{"material": "amorphous SiO₂/largely crystalline HfO₂ with an oxide layer of 75% Ga and 25% Ge", "family": "dipole layers between amorphous silica and largely crystalline hafnia", "design": {"dopant": "Ge", "codopant": "Ga", "share": 75}, "added_cations_1e14_per_cm2": {"Ga": 5.44, "Ge": 1.81}, "method": "Learned potentials made this structure. NEP89 quenched the two films, and PET-MAD relaxed them, and then, with every mass set to 25 u, melted the middle of the stack at 5000 K, held it at 3200 K for 4.5 ps, cooled it to 1400 K in 9 ps and then to 100 K, and relaxed it. r²SCAN at 500 eV (PAW, Γ point, dipole correction) then relaxed it for up to 12 steps, towards 0.12 eV/Å. Atoms tagged 0 stayed where the potentials put them, and those tagged 2 moved as one body. The undoped stacks' and crystalline oxides' values were calculated beforehand in the DFT code, with the same PAW files. A threshold shift is the vacuum step of a blank, which is the same stack with a layer of HfO₂, less this stack's.", "check_against_measurements": "This method missed its check: for six elements, differences between mean shifts were 0.32 V off, where 0.25 was allowed and predicting no change gives 0.44. That supports a large change's direction, and not its size. The other quantities are unchecked. No measured shift was compared for Ga. No measured shift was compared for Ge.", "limits": "There is no silicon channel, gate metal or fixed charge, and the layer was put at the interface by hand. The potentials have no explicit long-range electrostatics. PET-MAD's energies favour large dipoles more than r²SCAN's do, so it probably exaggerates differences between layers. The slab's free faces can set its gap. The melt's height is fixed by an assumed volume for each oxide, which the added thickness mostly repeats.", "note": "This is one small glass. Its step scatters from glass to glass by 0.6 to 1.2 V, depending on the layer, so only the mean of many is a prediction. A state's shares are as the DFT code divides it among the atoms, and another division would give other shares.", "zero_of_the_shifts": "The blank only adds HfO₂ to HfO₂, which should shift nothing, yet its vacuum step lies 0.26 ± 0.05 V from that of the stack with no layer, for an unknown cause. So the zero of these shifts is unsure by about that much, and those from the blank were mostly more negative than the measured ones.", "threshold_shift_of_all_cells_V": {"mean": 0.175, "standard_error": 0.072, "cells": 128, "mean_from_the_stack_with_no_layer": 0.44}, "r2SCAN": {"vacuum_step_hafnia_less_silica_eV": -1.603, "slab_gap_eV": 4.193, "highest_filled_state_shares": {"O": 0.95, "Si": 0.0, "Hf": 0.04, "Ga": 0.01, "Ge": 0.0}, "lowest_empty_state_shares": {"O": 0.46, "Si": 0.0, "Hf": 0.49, "Ga": 0.04, "Ge": 0.01}, "threshold_shift_V": 0.433, "largest_force_left_eV_per_angstrom": 0.063, "dopants": {"Ga": {"effective_coordination_number": 4.16, "oxygen_bond_angstrom": 1.866, "share_of_its_oxygens_on_Si": 0.22, "share_of_its_oxygens_on_Hf": 0.78}, "Ge": {"effective_coordination_number": 3.98, "oxygen_bond_angstrom": 1.749, "share_of_its_oxygens_on_Si": 0.38, "share_of_its_oxygens_on_Hf": 0.5}}, "Si_O_Si_bridges": 42, "oxygens_on_one_Si": 12, "O_O_bonds": 0}, "structure_from_the_learned_potentials": {"cell_angstrom": [10.5, 10.5, 28.0], "elements": "O O O O O Si Si O O O O O O O Si O O Si O O O Si Si Si Si O O Si O O O Si O Si O O O O O O O Si O O O Si O Si O O Si Si O O Si O Si O O Si Si O O O Si O Si O O Si O Si Hf Hf Hf Hf Hf O O O O Hf O O Hf O Hf Hf Hf O O O O Hf O Hf O O O O O O O O O O O O O O O Hf Hf O Hf O Hf O O O Hf O Hf O O O O Hf O Hf O Hf Hf Hf O O O O O O O O O Hf Ga O O O O Ga O O O O O O Ga Ga O Ge Ga Ga Ge O O", "tags": "111011110011111000011110100010110000011011011000010000010010110001100001212121212122212122111222111222212211211212212212111122111111212212212211111111111111111111111", "positions_angstrom": [[4.314, 7.866, 13.638], [2.409, 7.643, 10.176], [2.229, 4.952, 9.828], [6.349, 4.383, 5.526], [7.002, 8.909, 9.152], [4.356, 6.463, 12.842], [1.984, 6.228, 10.822], [6.148, 0.1, 13.869], [3.03, 7.819, 5.878], [0.044, 4.913, 8.256], [10.152, 0.384, 9.664], [1.088, 4.023, 13.56], [7.702, 9.792, 11.656], [7.748, 7.286, 11.155], [3.125, 8.416, 14.663], [4.617, 9.996, 6.046], [5.6, 1.878, 5.532], [1.66, 4.864, 8.312], [2.139, 3.711, 7.28], [7.136, 4.797, 11.111], [4.64, 5.263, 13.909], [6.505, 3.316, 11.239], [2.48, 8.908, 9.191], [7.954, 4.515, 5.79], [6.62, 6.249, 10.683], [3.749, 8.804, 8.227], [10.024, 2.492, 7.212], [2.183, 3.877, 5.659], [6.356, 2.801, 9.731], [4.959, 3.397, 7.605], [7.822, 8.641, 14.137], [10.396, 1.872, 10.205], [3.728, 3.622, 5.229], [8.817, 10.15, 5.926], [9.662, 0.844, 5.194], [1.021, 2.878, 5.064], [1.15, 9.013, 8.225], [7.477, 2.349, 12.022], [6.382, 6.429, 9.074], [2.187, 6.271, 7.717], [1.409, 2.207, 9.754], [2.668, 1.352, 10.353], [5.723, 0.973, 8.005], [9.466, 8.549, 9.764], [2.572, 10.267, 10.035], [6.803, 7.678, 8.077], [1.872, 5.429, 5.251], [10.202, 9.527, 8.708], [5.679, 7.827, 6.908], [2.688, 1.5, 11.938], [5.149, 3.364, 5.978], [10.038, 2.383, 5.584], [9.385, 9.998, 7.427], [8.171, 4.303, 7.405], [5.798, 0.552, 6.422], [3.92, 1.984, 9.602], [9.48, 3.697, 8.153], [8.848, 3.365, 5.044], [10.415, 2.023, 11.861], [4.233, 8.568, 6.713], [7.996, 8.712, 10.459], [9.354, 2.979, 9.607], [7.244, 10.468, 6.043], [8.555, 5.945, 5.273], [9.135, 7.288, 5.993], [5.06, 3.35, 11.998], [5.217, 2.296, 8.75], [8.223, 7.359, 7.352], [0.26, 7.228, 6.17], [1.817, 6.752, 6.206], [8.934, 8.699, 5.191], [7.518, 9.985, 13.277], [1.072, 1.259, 22.52], [5.406, 4.303, 18.866], [3.666, 3.009, 21.435], [9.742, 8.465, 18.3], [8.914, 6.509, 21.412], [1.283, 5.667, 15.581], [2.55, 4.758, 21.14], [1.229, 5.337, 18.267], [7.795, 4.76, 21.127], [0.992, 6.136, 13.501], [5.037, 3.013, 22.909], [7.479, 10.003, 22.945], [6.331, 1.257, 22.531], [9.424, 10.266, 19.306], [3.667, 6.511, 21.432], [9.903, 4.575, 18.78], [8.912, 10.009, 21.411], [2.223, 3.006, 22.956], [3.696, 6.947, 19.211], [3.935, 4.93, 17.665], [4.724, 1.141, 16.53], [6.332, 4.759, 22.529], [10.281, 3.008, 22.887], [1.076, 4.756, 22.522], [1.02, 3.107, 19.188], [6.194, 7.674, 17.921], [1.802, 7.859, 13.936], [5.076, 1.265, 20.95], [5.077, 8.259, 20.948], [7.48, 6.509, 22.943], [2.222, 6.509, 22.949], [9.399, 4.309, 16.845], [7.796, 8.258, 21.124], [10.323, 1.262, 20.93], [3.793, 2.908, 19.309], [6.141, 2.953, 14.646], [10.324, 8.263, 20.932], [9.154, 6.595, 19.049], [2.427, 0.878, 17.892], [6.333, 8.256, 22.527], [7.478, 6.386, 17.277], [7.48, 3.01, 22.945], [1.075, 8.26, 22.52], [6.968, 5.258, 15.805], [3.665, 10.012, 21.432], [5.036, 10.012, 22.903], [9.063, 7.464, 16.557], [2.221, 10.009, 22.953], [2.752, 1.224, 15.852], [10.389, 9.339, 15.088], [4.704, 1.068, 18.622], [3.948, 9.834, 19.327], [10.282, 6.51, 22.886], [5.036, 6.51, 22.908], [8.935, 2.806, 19.3], [2.483, 6.79, 17.569], [1.101, 8.245, 17.984], [9.627, 0.566, 15.595], [2.074, 3.113, 16.561], [0.524, 3.871, 15.566], [8.913, 3.01, 21.412], [0.713, 1.219, 18.937], [2.548, 1.261, 21.137], [10.324, 4.757, 20.934], [6.424, 10.495, 18.68], [2.551, 8.262, 21.139], [5.074, 4.764, 20.949], [9.185, 3.189, 14.512], [10.28, 10.015, 22.886], [7.795, 1.258, 21.134], [10.236, 1.541, 17.277], [7.962, 1.129, 18.283], [6.088, 1.205, 15.296], [3.042, 10.01, 14.92], [7.196, 4.992, 18.604], [6.223, 2.525, 18.482], [0.922, 1.579, 14.755], [1.642, 2.325, 13.107], [8.704, 9.981, 17.034], [3.436, 2.522, 14.271], [3.377, 7.729, 16.121], [8.693, 0.577, 13.733], [5.285, 6.572, 11.537], [9.633, 6.603, 13.949], [8.959, 2.273, 12.943], [2.468, 3.842, 18.209], [0.55, 6.209, 11.504], [4.756, 3.531, 13.713], [7.759, 3.652, 15.621], [4.99, 8.332, 19.053], [9.292, 8.006, 14.863], [2.9, 6.018, 12.197], [7.687, 1.727, 16.258]]}, "structure_after_r2SCAN": {"cell_angstrom": [10.5, 10.5, 28.0], "elements": "O O O O O Si Si O O O O O O O Si O O Si O O O Si Si Si Si O O Si O O O Si O Si O O O O O O O Si O O O Si O Si O O Si Si O O Si O Si O O Si Si O O O Si O Si O O Si O Si Hf Hf Hf Hf Hf O O O O Hf O O Hf O Hf Hf Hf O O O O Hf O Hf O O O O O O O O O O O O O O O Hf Hf O Hf O Hf O O O Hf O Hf O O O O Hf O Hf O Hf Hf Hf O O O O O O O O O Hf Ga O O O O Ga O O O O O O Ga Ga O Ge Ga Ga Ge O O", "tags": "111011110011111000011110100010110000011011011000010000010010110001100001212121212122212122111222111222212211211212212212111122111111212212212211111111111111111111111", "positions_angstrom": [[4.401, 7.775, 13.631], [2.428, 7.642, 10.18], [2.247, 4.94, 9.819], [6.349, 4.383, 5.526], [7.001, 8.903, 9.145], [4.416, 6.375, 12.83], [2.028, 6.218, 10.811], [6.181, -0.035, 13.85], [3.03, 7.819, 5.878], [0.044, 4.913, 8.256], [10.152, 0.376, 9.663], [1.151, 3.953, 13.565], [7.708, 9.753, 11.615], [7.788, 7.247, 11.12], [3.212, 8.308, 14.654], [4.617, 9.996, 6.046], [5.6, 1.878, 5.532], [1.66, 4.864, 8.312], [2.139, 3.711, 7.28], [7.214, 4.749, 11.09], [4.645, 5.176, 13.91], [6.559, 3.277, 11.219], [2.48, 8.907, 9.19], [7.954, 4.515, 5.79], [6.672, 6.193, 10.661], [3.749, 8.804, 8.227], [10.024, 2.492, 7.212], [2.183, 3.877, 5.659], [6.382, 2.793, 9.707], [4.959, 3.397, 7.605], [7.872, 8.486, 14.015], [10.41, 1.863, 10.189], [3.728, 3.622, 5.229], [8.817, 10.15, 5.926], [9.662, 0.844, 5.194], [1.021, 2.878, 5.064], [1.15, 9.013, 8.225], [7.51, 2.27, 11.976], [6.398, 6.413, 9.063], [2.187, 6.271, 7.717], [1.422, 2.196, 9.74], [2.685, 1.346, 10.337], [5.723, 0.973, 8.005], [9.483, 8.53, 9.752], [2.576, 10.264, 10.032], [6.803, 7.678, 8.077], [1.872, 5.429, 5.251], [10.202, 9.527, 8.708], [5.679, 7.827, 6.908], [2.738, 1.5, 11.92], [5.149, 3.364, 5.978], [10.038, 2.383, 5.584], [9.385, 9.998, 7.427], [8.171, 4.303, 7.405], [5.798, 0.552, 6.422], [3.929, 1.988, 9.593], [9.48, 3.697, 8.153], [8.848, 3.365, 5.044], [10.446, 1.979, 11.849], [4.233, 8.568, 6.713], [8.01, 8.678, 10.43], [9.37, 2.978, 9.61], [7.244, 10.468, 6.043], [8.555, 5.945, 5.273], [9.135, 7.288, 5.993], [5.118, 3.323, 11.984], [5.226, 2.297, 8.744], [8.223, 7.359, 7.352], [0.26, 7.228, 6.17], [1.817, 6.752, 6.206], [8.934, 8.699, 5.191], [7.546, 9.873, 13.236], [1.034, 0.996, 22.442], [5.337, 4.089, 18.775], [3.628, 2.746, 21.357], [9.742, 8.226, 18.227], [8.876, 6.246, 21.334], [1.413, 5.552, 15.635], [2.512, 4.494, 21.062], [1.205, 5.086, 18.245], [7.757, 4.496, 21.05], [1.06, 6.045, 13.476], [4.999, 2.75, 22.831], [7.441, 9.74, 22.867], [6.293, 0.994, 22.454], [9.428, 10.017, 19.223], [3.629, 6.247, 21.355], [9.9, 4.339, 18.744], [8.874, 9.745, 21.333], [2.185, 2.743, 22.878], [3.652, 6.603, 19.132], [3.883, 4.658, 17.518], [4.752, 1.002, 16.474], [6.294, 4.495, 22.451], [10.243, 2.745, 22.809], [1.038, 4.493, 22.444], [0.998, 2.835, 19.168], [6.139, 7.506, 17.841], [1.882, 7.731, 13.954], [5.038, 1.002, 20.872], [5.039, 7.996, 20.87], [7.442, 6.246, 22.865], [2.184, 6.246, 22.871], [9.409, 4.132, 16.794], [7.758, 7.995, 21.046], [10.285, 0.999, 20.852], [3.757, 2.666, 19.247], [6.186, 2.834, 14.604], [10.286, 8.0, 20.854], [9.116, 6.354, 18.967], [2.455, 0.672, 17.808], [6.295, 7.993, 22.449], [7.436, 6.218, 17.253], [7.442, 2.747, 22.867], [1.037, 7.997, 22.442], [6.997, 5.114, 15.742], [3.627, 9.749, 21.354], [4.998, 9.749, 22.826], [9.019, 7.291, 16.503], [2.183, 9.746, 22.875], [2.798, 1.098, 15.787], [10.408, 9.169, 15.027], [4.714, 0.828, 18.56], [3.92, 9.587, 19.253], [10.244, 6.247, 22.808], [4.998, 6.247, 22.83], [8.893, 2.592, 19.23], [2.451, 6.485, 17.359], [1.077, 7.946, 17.873], [9.653, 0.396, 15.551], [2.004, 2.916, 16.544], [0.545, 3.761, 15.541], [8.875, 2.746, 21.334], [0.741, 0.952, 18.882], [2.51, 0.998, 21.059], [10.286, 4.494, 20.856], [6.434, 10.298, 18.599], [2.513, 7.999, 21.061], [5.036, 4.5, 20.871], [9.228, 3.077, 14.468], [10.242, 9.751, 22.808], [7.757, 0.995, 21.056], [10.25, 1.313, 17.255], [7.964, 0.932, 18.214], [6.12, 1.088, 15.254], [3.101, 9.903, 14.844], [7.097, 4.822, 18.553], [6.2, 2.327, 18.433], [0.939, 1.455, 14.692], [1.632, 2.236, 13.079], [8.687, 9.804, 16.933], [3.484, 2.441, 14.274], [3.445, 7.632, 16.119], [8.724, 0.458, 13.689], [5.345, 6.485, 11.532], [9.708, 6.411, 14.004], [8.972, 2.161, 12.916], [2.434, 3.606, 18.2], [0.601, 6.199, 11.513], [4.798, 3.447, 13.698], [7.802, 3.517, 15.583], [4.858, 8.028, 18.959], [9.289, 7.853, 14.829], [2.961, 5.962, 12.164], [7.723, 1.593, 16.203]]}, "run_times": ["melt and quench of 2 cells with the learned potential PET-MAD, 64 runs (165 atoms): 2,608 to 5,691 s each on 4 vCPUs (AMD EPYC, Intel Xeon).", "r²SCAN relaxation, 128 runs (165 atoms): 103 to 816 s each on 16 vCPUs (AMD EPYC, Intel Xeon).", "HSE06 single point, 4 runs (165 atoms): 396 to 759 s each on 16 vCPUs (AMD EPYC)."]}